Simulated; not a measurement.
{"formula": "Zn3Te2Se", "space_group": "Cc", "property": "point defect", "of": {"defect": "interstitial Te"}, "method": {"name": "r²SCAN+rVV10 supercell at one k-point, searched from several starting structures in PBEsol, corrected for its size, and set against HSE06's band edges", "program": "VASP 6.6.1, with our DFT code for the band edges and the permittivity, and pydefect 0.10.1 for the correction", "known_error": "This sort of defect wasn't checked systematically, but donors' levels deeper than 0.1 eV were 0.4 eV from measured ones on average, and anion vacancies' 0.6 eV; formation energies were 0.5 eV off for Schottky and Frenkel pairs, nearly all in halides, and a like calculation of neutral oxygen vacancies was 0.8 eV off."}, "notes": ["Charges from +2 to −2 were calculated, in a supercell of 48 atoms whose images lie 11.1 Å apart. There, at one mean-value k-point, away from Γ, VASP relaxed 22 defect structures with PBEsol, and then, with r²SCAN+rVV10, the best at each charge that the defect held. A relaxation stops, often at its first step in the second functional, once it is predicted to gain under 4 meV more in the first or 8 meV in the second, and that gain is counted. One that runs out of steps may have up to 50 meV left. The size correction (after Kumagai and Oba) uses a static permittivity of 10.1 to 10.2 by axis.", "The remaining notes are on the crystal's structure and ground state.", "The gap in r²SCAN+rVV10 is typically 20 to 30% too narrow, by our tests.", "With spin–orbit coupling a gap in r²SCAN+rVV10 is usually too narrow, so it needn't be nearer the real one than the gap without."], "values": {"host_band_gap_eV": 2.23, "stable_charges": [2, 0, -1], "further_charges_may_be_stable": true, "transition_levels": [{"charges": "+2/0", "above_valence_band_eV": 0.33, "below_conduction_band_eV": 1.89}, {"charges": "0/-1", "above_valence_band_eV": 2.19, "below_conduction_band_eV": 0.03}], "formation_energy_with_fermi_level_at_valence_band_top_eV": {"+2": 2.19, "+1": 2.61, "0": 2.86, "-1": 5.05, "-2": 7.9}, "formation_energy_with_fermi_level_in_mid_gap_eV": 2.86, "growth_for_these_energies": {"favours_the_defect": "most", "chemical_potentials_from_elements_at_0_K_eV": {"Te": 0.0}, "in_equilibrium_with": ["the phases into which the crystal would decompose, in its place", "elemental Te"]}, "opposite_growth": {"chemical_potentials_from_elements_at_0_K_eV": {"Te": -1.07}, "in_equilibrium_with": ["the phases into which the crystal would decompose, in its place", "elemental Zn", "solid ZnTe from the Materials Project"], "adds_to_formation_energy_eV": 1.07}, "unpaired_electrons": {"+2": 0, "0": 0, "-1": 1}, "capture_of_a_carrier": {"charge_before": 2, "captures": "electron", "zero_phonon_line_eV": 1.81, "relaxation_energy_eV": 0.54, "mean_phonon_energy_meV": null, "huang_rhys_factor": null, "classical_barrier_to_nonradiative_capture_eV": null, "emission_peak_if_radiative_eV": 1.26, "emission_width_at_300_K_eV": 0.4}}, "structure": {"cell": {"a": 7.269, "b": 12.589, "c": 7.265, "beta": 109.43}, "sites": [["Zn", "4a", 0, 0.0751, 0], ["Zn", "4a", 0.0044, 0.2396, 0.5187], ["Zn", "4a", 0.0268, 0.4165, 0.0199], ["Te", "4a", 0.3847, 0.0846, 0.1374], ["Te", "4a", 0.3854, 0.253, 0.6371], ["Se", "4a", 0.3853, 0.42, 0.1382]], "relaxed_in": "r²SCAN+rVV10", "starting_structure": "a calculated one from the Alexandria database"}, "ground_state": {"method": "r²SCAN+rVV10", "program": "our DFT code", "energy_above_hull_meV_per_atom": 13, "magnetic_order": "none"}, "notes_on_the_results": {"notes": ["Aligned by the mean electrostatic potential, HSE06's valence-band top lies 0.27 eV below r²SCAN+rVV10's, and its conduction-band bottom 0.24 eV above r²SCAN+rVV10's, whose gap is 1.72 eV with the supercell's settings. These values leave out spin–orbit coupling, which narrows the ground state's gap by 0.21 eV. Unless it is said below, a deep level stays put while those edges move, so its depth changes by that edge's shift.", "The level (+2/0) takes more than one electron at once, but there the charge +1 lies 0.09 eV higher, so near that a negative U isn't shown.", "At a charge of −1, with one unpaired electron and 59% of the atoms' spin on one Te and one Se, it has 3 Zn at 2.53 to 2.75 Å and 1 Se at 2.84 Å, and one Se atom has moved 1.9 Å away from it. At a charge of 0, it has 1 Se at 2.49 Å and 3 Zn at 2.56 to 2.80 Å, and one Se atom has moved 1.6 Å away from it. At a charge of +2, it has 1 Zn at 2.54 Å and 2 Te at 2.73 Å, and one Zn atom has moved 1.3 Å away from it.", "At a charge of −2 it or the atoms near it can rearrange, but the best such structure that was found misses being stable by 0.62 eV where it comes nearest: it has 4 Zn at 2.51 to 2.87 Å, and one Se atom has moved 1.0 Å away from it.", "These energies put the crystal 13 meV per atom above its competing phases of other formulas, which is within the functional's error, so it is taken as level with them, which narrows the chemical potentials' range or fixes them.", "At a charge of +2 the defect can capture an electron from the conduction-band bottom, which frees 1.81 eV. The atoms then rearrange, by 63.1 amu^½ Å in mass-weighted distance, and give 0.54 eV to phonons, so the emission peaks at 1.26 eV. Of that relaxation, 0.08 eV is the correction for the cell's size, mostly for the ions' polarisation beyond it. The motion and its forces are only those within the cell. An atom moves by 1.5 Å or more, so that distance is too long if a like site lies nearer. By the forces that set off that motion, the phonons' mean energy is 13 meV, and so the Huang–Rhys factor is 42. That makes the band 0.20 eV wide at half its height in the cold, and 0.40 eV at 300 K. The two states' parabolas cross 0.73 eV up, which is the classical barrier to capture without light. Any error in HSE06's gap passes into these energies. This capture is at the level (+2/+1), 0.42 eV above the valence-band top and 1.81 eV below the conduction-band bottom. That isn't among the levels above, since the state at a charge of +1 misses being stable by 0.09 eV where it comes nearest. In that state, with one unpaired electron and 62% of the atoms' spin on two Te and one Se, it has 1 Se at 2.47 Å and 3 Zn at 2.58 to 2.85 Å, and one Se atom has moved 1.5 Å away from it. One pair of parabolas doesn't describe so long a move, so the phonons' energy, the Huang–Rhys factor and the barrier can't be trusted. In our tests in GaN, this method's emission peaks were 0.15 to 0.9 eV too low.", "The level (0/−1) lies inside r²SCAN's own conduction band, and would leave the gap if it moved with that edge to HSE06's. The level (0/−1) lies so near the conduction-band bottom that the charge −1 may not be stable. Each charge's spin was chosen at a k-point that splits degenerate levels, and in PBEsol unless another came close there, so a higher one may be the true one. Only its likeliest places were calculated, so a lower one may have been missed. Only the nearest neighbours are listed, so longer bonds may be left out."]}, "run_times": {"this_property": ["Our DFT code, r²SCAN single point, 2 runs (12 atoms): 22 s (5×5×5 k-mesh) and 29 s (36 k-points) on 4 vCPUs.", "Our DFT code, r²SCAN single point with band energies, 2 runs (12 atoms, 36 k-points): 11 s (bands at 83 k-points) and 11 s (bands at 19 k-points) on 16 vCPUs (AMD EPYC).", "Our DFT code, r²SCAN single point with band energies (12 atoms, 4×4×4 k-mesh, bands at 4 k-points): 25 s on 4 vCPUs (AMD EPYC).", "Our DFT code, HSE06 single point with band energies (12 atoms, 36 k-points, bands at 2 k-points): 2.5 min on 16 vCPUs (AMD EPYC).", "Our DFT code, r²SCAN DFPT Γ-point phonons, permittivity and Born charges with their ground state (12 atoms, 60 k-points, 5×5×5 k-mesh for the density and further k-points of its own for the field's response): 3.7 min on 16 vCPUs (AMD EPYC).", "pydefect, finite-size charge corrections, 20 runs: 1 to 3 s each on 4 vCPUs (AMD EPYC), summing to 37 s.", "Its runs, timed or not, include those on the perfect crystal, and any on an element, but not those behind its hull of competing phases."]}}